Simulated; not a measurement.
{"formula": "CoSe", "space_group": "P4/nmm", "property": "magnetic ground state among collinear orders", "method": {"name": "r²SCAN+rVV10", "program": "dft", "known_error": "On metals of V to Ni other than oxides and halides in our tests, it told rightly whether a magnet has a net moment or is an antiferromagnet in 82 of 96, made strong magnets' net moments 14% too large on average, and gave moments to 13 of 22 that have no magnetic order. Its competing phases and elements may have used one too. Put on one zero, their energies agreed within 0.13 meV per atom in nine of ten, but about one magnetic run in fifty ended in another state."}, "notes": ["The moments are spins alone, and a site's is that within a sphere whose radius is about 0.4 of its atom's shortest bond.", "Without a U, r²SCAN+rVV10 can turn an insulating sulfide or selenide with moments into a metal, as r²SCAN did GaV₄S₈ in our tests, though most such metals had no gap in HSE06 either.", "r²SCAN+rVV10 can give a metal moments that are too large, or that the real one lacks, and can choose the wrong order.", "r²SCAN puts the magnetic metals Cr, Fe and Co too low in energy beside many of their compounds, so this crystal's energy above the hull may be too high."], "caution": "Some of these results are doubtful; see the notes after them.", "values": {"magnetic_order": "antiferromagnetic", "kind_of_order_is_decided_in_this_method": true, "net_moment_μB_per_formula_unit": 0.0, "site_moments_μB": {"Co": [1.59, -1.59]}, "list_of_orders": [{"order": "the ground state's order (spins opposed in half of the Co–Co pairs at 2.60 Å and all at 5.45 Å)", "energy_meV_per_magnetic_atom": -76}, {"order": "spins opposed in half of the Co–Co pairs at 2.60 Å and none at 5.45 Å", "energy_meV_per_magnetic_atom": -66}, {"order": "parallel spins", "energy_meV_per_magnetic_atom": 0}, {"order": "spins opposed in all of the Co–Co pairs at 2.60 Å and none at 5.45 Å", "energy_meV_per_magnetic_atom": 9.7}]}, "structure": {"origin_choice": 2, "cell": {"a": 3.672, "c": 5.452}, "sites": [["Co", "2a", 0.75, 0.25, 0], ["Se", "2c", 0.25, 0.25, 0.2668]], "relaxed_in": "r²SCAN+rVV10", "starting_structure": "a calculated one from the Open Quantum Materials Database"}, "ground_state": {"method": "r²SCAN+rVV10", "program": "dft", "energy_above_hull_meV_per_atom": 106}, "notes_on_the_results": {"notes": ["By their coarse meshes of k-points, the list's energies can be several meV off.", "Another structure of this formula, one built by analogy with a form of MnSe, in space group F-43m, lies 73 meV per atom below the crystal.", "Another structure of this formula, one from the Materials Project in space group P6_3/mmc, lies 39 meV per atom below the crystal.", "Spins are opposed in half of the Co–Co pairs at 2.60 Å and in all at 3.67 Å. The spins form alternating (111) layers, 2.3 Å apart.", "This is the lowest state found from 22 collinear starts. The list's distances and energies, per Co, are from rougher runs with fewer k-points, on one structure close to the final one. With the two compared states relaxed and with the full k-points, this state lies 54 meV per Co below parallel spins. The list leaves out further states, from +13.5 up."]}}